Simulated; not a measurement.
{"formula": "BaTe", "space_group": "P6_3/mmc", "property": "point defect", "of": {"defect": "Ba vacancy"}, "method": {"name": "HSE06 supercell at one k-point, with the atoms held where r²SCAN+rVV10 left them after a search in PBEsol, and corrected for its size", "program": "VASP 6.6.1, with our DFT code for the band gap and the permittivities, and pydefect 0.10.1 for the correction", "known_error": "This sort of defect wasn't checked systematically, but donors' levels deeper than 0.1 eV were 0.3 eV from measured ones on average, and anion vacancies' 0.5 eV; it binds localised holes less deeply than our study in r²SCAN, by up to 2 eV in the widest gaps."}, "notes": ["Charges from +2 to −2 were calculated, in a supercell of 48 atoms whose images lie 9.6 Å apart. There, at one mean-value k-point, away from Γ, VASP relaxed 30 defect structures with PBEsol, and then, with r²SCAN+rVV10, the best at each charge that the defect held. A relaxation stops, often at its first step in the second functional, once it is predicted to gain under 4 meV more in the first or 8 meV in the second, and that gain is counted. One that runs out of steps may have up to 50 meV left. The size correction (after Kumagai and Oba) uses a static permittivity of 9.3 to 13.2 by axis.", "The remaining notes are on the crystal's structure and ground state.", "The gap in r²SCAN+rVV10 is typically 20 to 30% too narrow, by our tests."], "caution": "Some of these results are doubtful; see the notes after them.", "structure": {"cell": {"a": 4.803, "c": 8.586}, "sites": [["Ba", "2c", "1/3", "2/3", 0.25], ["Te", "2a", 0, 0, 0]], "relaxed_in": "r²SCAN+rVV10", "starting_structure": "a calculated one from the Alexandria database"}, "values": {"host_band_gap_eV": 2.01, "stable_charges": [2, 0, -2], "further_charges_may_be_stable": true, "transition_levels": [{"charges": "+2/0", "above_valence_band_eV": 0.05, "below_conduction_band_eV": 1.96}, {"charges": "0/-2", "above_valence_band_eV": 0.49, "below_conduction_band_eV": 1.52}]}, "ground_state": {"method": "r²SCAN+rVV10", "program": "our DFT code", "energy_above_hull_meV_per_atom": 79, "magnetic_order": "none"}, "notes_on_the_results": {"notes": ["VASP then ran HSE06 on six of the defect's structures and on the perfect cell, with the atoms held. Those are the states that were stable in r²SCAN or might become so, and the hybrid hasn't tested any other charge. The valence-band top is the perfect cell's highest level, moved by r²SCAN's step from its k-point to the true top, and the gap of 2.0 eV is HSE06's by our DFT code. These values leave out spin–orbit coupling, which narrows the ground state's gap by 0.09 eV.", "As the Fermi level rises through the gap, the defect's charge goes from +2 to 0, then −2. (+2/0) lies 0.05 eV above the valence-band top and 1.96 eV below the conduction-band bottom. It takes more than one electron at once, but there the charge +1 lies 0.07 eV higher, so near that a negative U isn't shown. (0/−2) lies 0.49 eV above the valence-band top and 1.52 eV below the conduction-band bottom. It takes more than one electron at once (negative U), and there the charge −1 lies 0.11 eV higher.", "Counting from the valence-band top, the study from r²SCAN+rVV10's energies, in the same gap, has (+1/0) at 0.12 eV; (0/−1) unsettled at 0.29 eV; (−1/−2) at 0.58 eV. That study's energy at a charge of −1 isn't plain r²SCAN's, whose self-interaction tends to spread a carrier. The trapped hole's energy is taken from its orbital, as calculated in the same structure without that carrier.", "At a charge of −2, its 6 nearest Te (at first 3.51 Å away) move about 0.05 Å outwards. At a charge of 0, its 6 nearest Te (at first 3.51 Å away) move by up to 0.1 Å outwards and 0.6 Å inwards, and two Te have formed a bond of 2.85 Å. At a charge of +2, its 6 nearest Te (at first 3.51 Å away) move by up to 0.6 Å inwards, and 4 atoms have between them formed 2 Te–Te bonds of 2.86 Å.", "With self-interaction taken out, the study in r²SCAN traps a hole 0.58 eV from the valence-band top, at a charge of −1. Methods can differ by half an eV or more on such a carrier, even on one structure.", "At a charge of 0 or above, the vacancy's holes can bond the anions around it in many ways. So further starting structures brought those anions together, or moved one towards the empty site. The most promising new structures, if any, were also relaxed in r²SCAN+rVV10, and count where it finds them clearly lower. A still lower one isn't ruled out. That near the valence-band top, and at so high a charge, (+2/0) may not lie in the gap at all, given the error of the correction for the cell's size.", "In r²SCAN another spin lay about as low at a charge of 0. The hybrid wasn't run with that spin, so such a charge may be more stable than it seems here.", "The remaining notes are on the crystal's structure and ground state.", "The crystal lies 79 meV per atom above another structure of this formula, a measured one (COD 9008602) in space group Fm-3m."]}, "run_times": {"this_property": ["Our DFT code, r²SCAN single point, 2 runs (4 atoms): 4 s (75 k-points) and 5 s (320 k-points) on 4 vCPUs (AMD EPYC).", "Our DFT code, r²SCAN single point with band energies, 3 runs (4 atoms): from 5 s (75 k-points, bands at 19 k-points) to 7 s (144 k-points, bands at 4 k-points) on 4 vCPUs, summing to 19 s.", "Our DFT code, HSE06 single point with band energies (4 atoms, 75 k-points, bands at 1 k-point): 20 s on 16 vCPUs (Intel Xeon).", "Our DFT code, r²SCAN DFPT Γ-point phonons, permittivity and Born charges with their ground state (4 atoms, 144 k-points, 405-point k-mesh for the density and further k-points of its own for the field's response): 99 s on 4 vCPUs (Intel Xeon).", "pydefect, finite-size charge corrections, 42 runs: 2 to 5 s each on 4 vCPUs, summing to 93 s.", "Its runs, timed or not, include those on the perfect crystal, and the semilocal search for the defect's structures."]}}